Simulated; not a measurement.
{"step": "CH3CC* → CH2CC* + H*", "face": "IrSi(011)", "about": "Part of a network of reactions for the thermal atomic layer deposition of IrSi on itself. The slab was cut from the crystal at rev-vdW-DF2's lattice (a = 5.556, b = 3.295, c = 6.265 Å), and is 7.4 Å thick, with its lowest 50% of atoms held and Si outermost. In rev-vdW-DF2 it had the lowest surface energy, by only 1 to 3%, of 38 endings of 9 low-index faces that aren't polar, each in its smallest cell, at chemical potentials midway between those of the film's equilibria with its two neighbouring solids. In rev-vdW-DF2's tests of this slab with Cl, CO and an adatom, a finer k-mesh than the energies' moved an energy of adsorption by up to 0.03 eV (1.6%), and more held layers by 0.07 eV (4.1%), where the percentages are of those energies' mean size.", "method": "Plane-wave PAW DFT in our DFT code. rev-vdW-DF2 made the structures and vibrations, from starts that learned potentials proposed, and r²SCAN+rVV10, optB88-vdW and RPBE are single points on those structures. optB88-vdW is close kin to rev-vdW-DF2, so their agreement shows little, and RPBE has no dispersion, so it binds large fragments too weakly. A star marks what is adsorbed. Each fragment is alone in its cell on a clean face, where a film that grows is crowded and rough. Energies are electronic, with no zero-point energy unless they say so. The slab is Ir48Si48, with its lowest 48 atoms held, in a cell of 1.57 nm² by 25 Å, with a dipole correction. Its k-mesh is 2×2 shifted for structures and 2×2 shifted for energies, which are extrapolated from a Gaussian smearing of 0.2 eV. Each energy had a search for lower electronic states. rev-vdW-DF2's also tested for a magnet, and the other methods have spin only where it found one. Wavenumbers are with the slab held still, so by the reduced mass the stretch of a bond to one of its atoms is too low, by up to about half where that atom is much the lighter. Reactants and products are each at their lowest found, and apart, from runs that aren't among those timed here. Atoms count as bonded within 1.22 times the sum of their covalent radii plus 0.1 Å, and hollows of different stacking aren't told apart.", "search": "The learned potential PET-MAD began 18 scans and 40 guesses with the bonds half made, and refined the lowest, which it also tried at 24 other places. Another learned potential climbed from 32 copies of the lowest tops. DFT tried 4 of the lowest paths, and a lower one may exist. Moves between sites and conformers are taken to be faster than the step. One calculator jumped between all these structures, which is the likely cause of any warning on its trajectory's energy.", "known_errors": ["Against 15 barriers of small molecules on Ru, Rh, Ir and NiAl, derived from measurements (three are those of functionals that match molecular beams, one of them RPBE), the mean absolute error was 0.41 eV (46% of the mean size) in rev-vdW-DF2, 0.50 (55%) in r²SCAN+rVV10, 0.35 (39%) in optB88-vdW and 0.16 (18%) in RPBE. On average rev-vdW-DF2 put the 7 from the gas 0.56 eV (77%) too low, the 5 splittings on the surface 0.29 eV (31%) too low and the 3 recombinations 0.28 eV (22%) too high. In rev-vdW-DF2, 29 differences between them of over 0.2 eV (0.87 on average) were 58% off, and 86% had the right sign. So rev-vdW-DF2 missed our pass mark (0.2 eV and 25%, with differences under 50% off and 85% right in sign). RPBE met it. Trends between faces are barely tested. No measured case had a halogen, a precursor or a large ligand, or was on Mo or a silicide.", "A random 162 steps were searched again on PET-MAD alone, about three times as hard and from another seed. In rev-vdW-DF2 its top was over 0.1 eV lower (about 14% of a typical barrier) in 24, and that much higher in 11. Only 10 of the lower ones were converged saddles that lead to the products, and those were at most 0.5 eV lower.", "As a test of the program alone, VASP made r²SCAN+rVV10 single points on the same structures for 1099 steps of smaller fragments without spin. Its barriers differed from our DFT code's by a mean 0.004 eV (0.6% of their mean size), and by at most 0.03."], "outcome": "The top is a saddle that was converged on DFT's forces, with a negative curvature along its mode. DFT relaxations from its two sides gave the structures before and after it. Those could stop at 0.05 eV/Å, so either may be a shelf and no true minimum.", "top_above_the_reactants_eV": {"rev-vdW-DF2": 1.22, "r²SCAN+rVV10": 1.53, "optB88-vdW": 1.13, "RPBE": 1.32, "range": "0.40 eV, 31% of their mean size (0.40 eV without RPBE)"}, "reaction_energy_eV": {"rev-vdW-DF2": 0.6, "r²SCAN+rVV10": 0.58, "optB88-vdW": 0.61, "RPBE": 0.52, "range": "0.09 eV, 16% of their mean size (0.03 eV without RPBE)", "signs": "agree"}, "rates": {"about": "By transition-state theory, at kT/h over the highest in free energy of the top and the two sides, with no tunnelling, diffusion or count of equivalent paths. Where two fragments meet, a constant is per site, and is to be multiplied by both coverages. The adsorbate's atoms vibrate harmonically on a rigid slab, with imaginary modes and those under 50 cm⁻¹ raised to that, which understates the entropy of what is loosely bound.", "°C": [200, 300, 400], "forward": {"rev-vdW-DF2_zero_point_change_to_the_top_eV": -0.19, "rev-vdW-DF2_prefactor_over_the_top_at_300_°C_per_s": "2.6e+12", "log10_rate_constant_per_s": {"rev-vdW-DF2": [1.3, 3.3, 4.7], "r²SCAN+rVV10": [-2.0, 0.6, 2.4], "optB88-vdW": [2.3, 4.1, 5.4], "RPBE": [0.3, 2.4, 4.0], "range": [4.3, 3.5, 3.0], "range_without_RPBE": [4.3, 3.5, 3.0]}}, "backward": {"rev-vdW-DF2_zero_point_change_to_the_top_eV": -0.06, "rev-vdW-DF2_prefactor_over_the_top_at_300_°C_per_s": "1.8e+12", "log10_rate_constant_per_s": {"rev-vdW-DF2": [6.2, 7.2, 8.0], "r²SCAN+rVV10": [2.7, 4.4, 5.6], "optB88-vdW": [7.4, 8.2, 8.8], "RPBE": [4.4, 5.8, 6.7], "range": [4.7, 3.8, 3.2], "range_without_RPBE": [4.7, 3.8, 3.2]}}}, "in_rev-vdW-DF2": {"apart": {"CH3CC*": "C to 2 Ir and 1 Si; C to 1 Ir and 1 Si", "CH2CC*": "C to 2 Ir and 2 Si; C to 1 Si", "H*": "H to 1 Ir"}, "along_the_path": {"before": {"eV_against_the_top_on_the_structures_mesh": -0.98, "parting_C3–H5_Å": 1.11, "bonded": "C to 2 Ir and 1 Si; C to 1 Si"}, "top": {"eV_against_the_top_on_the_structures_mesh": 0.0, "parting_C3–H5_Å": 1.65, "bonded": "C to 2 Ir and 1 Si; C to 1 Si; H to 1 Ir"}, "after": {"eV_against_the_top_on_the_structures_mesh": -0.52, "parting_C3–H5_Å": 3.61, "bonded": "C to 2 Ir; C to 1 Si; H to 1 Ir"}}, "at_the_top": {"bonds_to_the_slab_Å": {"C1–Ir(s)": [1.99, 2.01], "C1–Si(s)": [2.41], "C2–Si(s)": [1.92], "H5–Ir(s)": [1.73]}, "own_bonds_Å": {"C1–C2": 1.4, "C2–C3": 1.4, "C3–H4": 1.09, "C3–H6": 1.09}, "bader_charge_e": -0.87, "bader_charges_e": {"C1": -0.34, "C2": -0.58, "C3": -0.04, "H4": 0.06, "H5": -0.02, "H6": 0.05}, "work_function_eV": {"clean": 4.95, "with_it": 4.76}, "d_band_centre_of_the_bonded_atoms_when_clean_eV": -2.1, "largest_move_of_a_slab_atom_Å": 0.31, "wavenumbers_cm-1": "689i 193 275 365 414 476 490 569 613 788 841 1018 1112 1181 1382 1461 3015 3105", "structure_Å": "C1 0.00 0.00 0.75; C2 -1.01 -0.57 1.52; C3 -0.87 -1.78 2.20; H4 0.07 -2.01 2.71; H5 -0.50 -2.78 0.94; H6 -1.75 -2.31 2.58; Ir(s) -0.36 1.20 -0.80; Ir(s) 1.58 -0.68 -0.30; Si(s) -2.36 -0.04 0.25; Ir(s) 0.01 -3.28 -0.64"}}, "run_times": ["a search for a fragment's poses with the learned potential PET-MAD (102 atoms): 406 s on 16 vCPUs (AMD EPYC).", "a search for a step's saddles with the learned potential PET-MAD (102 atoms): 1,019 s on 16 vCPUs (Intel Xeon).", "rev-vdW-DF2 search for a saddle and its ends in our DFT code, with the learned potential PET-MAD choosing the steps, 2 runs (102 atoms): 918 to 991 s each on 16 vCPUs (AMD EPYC).", "rev-vdW-DF2 relaxation of a slab in our DFT code (96 atoms): 55 s on 16 vCPUs (AMD EPYC).", "rev-vdW-DF2 single point on a slab in our DFT code, with a search for lower electronic states, 3 runs (96 to 102 atoms): 29 to 552 s each on 16 vCPUs (AMD EPYC, Intel Xeon).", "r²SCAN+rVV10 single point on a slab in our DFT code, with a search for lower electronic states, 2 runs (96 to 102 atoms): 116 to 151 s each on 16 vCPUs (AMD EPYC).", "optB88-vdW single point on a slab in our DFT code, with a search for lower electronic states, 2 runs (96 to 102 atoms): 31 to 85 s each on 16 vCPUs (AMD EPYC, Intel Xeon).", "RPBE single point on a slab in our DFT code, with a search for lower electronic states, 2 runs (96 to 102 atoms): 21 to 75 s each on 16 vCPUs (AMD EPYC).", "searches for saddles and their ends with a learned potential, and not DFT (102 atoms): 16 s on one shared H100.", "rev-vdW-DF2 force constants of an adsorbate by finite differences in our DFT code (102 atoms): 2,199 s on 16 vCPUs (Intel Xeon)."]}